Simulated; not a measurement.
{"defect": "Ta in place of Si", "place": "2.2 Å from the electrode's outer plane at interface 1", "stack": "amorphous SiO₂ between TaN(001) electrodes with 4.0 more O per nm²", "series": ["Ta in place of the oxide's cation, in a stack of amorphous SiO₂ between TaN(001) electrodes with 4.0 more O per nm², by its depth", "Impurities in place of the oxide's cation at interface 1, in a stack of amorphous SiO₂ between TaN(001) electrodes with 4.0 more O per nm², by the element", "Ta in place of the oxide's cation at the interface, for amorphous SiO₂ between electrodes, by the electrode"], "model": "The clean cell has 281 atoms and an area of 126 Å², with sides of 11.2 and 11.2 Å. It repeats the electrode and the oxide with no vacuum, so it's a shorted capacitor with two interfaces, whose outer planes of metal are 19.9 Å apart. The electrode is 5 atomic planes of stoichiometric rock-salt TaN(001). It has r²SCAN's lattice. The oxide has 5 O atoms beyond its formula for each interface. The learned potential PET-MAD melted the oxide and cooled it over 19 ps to its bulk's density, with springs that kept the electrode whole, the silica fully bonded and the layers from mixing. r²SCAN took the lowest of 3 such stacks, tried 28 local disturbances on it (none of the last round lowered it by over 0.06 eV), and relaxed its atoms and period. It is one model, and a real interface has many structures. A barrier comes from a straight line through the oxide's inner potentials, extended towards the metal, though in a glass they can bend. ", "method": "Plane-wave PAW DFT, with waves that fade out about a cutoff of 510 eV and end at 561, a shifted 2×2×1 k-mesh and 0.2 eV of Gaussian smearing, extrapolated to none. The meta-GGA r²SCAN relaxed all the atoms. The screened hybrid HSE06, the meta-GGA LAK and the GGA PBEsol are single points on its structures. Each functional's last run had a search for lower electronic states, and a free spin unless a note says otherwise. A hybrid gives the oxide the widest gap of these, and is the least suited to the metal. The learned potential PET-MAD relaxed 15 starts at this site. r²SCAN relaxed 3 of the resulting forms. Before r²SCAN's lowest form was chosen, another learned potential relaxed 64 distortions of the best so far, and r²SCAN relaxed 1 of the new forms that it gave. The lattice is the clean stack's. Every formation energy includes r²SCAN's step to a 4×4×1 mesh, which is −0.01 eV. The oxide's band edges are its bulk's in the same functional, lined up by the potential at its inner atoms. A glass's lie in the tails of its bands. The cell is neutral, so any charge on the defect comes from the electrodes, whose Fermi level sets it. Every value is for this cell's 8.0 × 10¹³ defects per cm², with no correction to a lone defect. Inside the oxide that density favours smaller charges, lowers a positive defect's levels and raises a negative one's. No value has vibrations or temperature.", "known_errors": "Against 10 measured barriers for electrons, in stacks with stoichiometric interfaces, HSE06 was 1.34 eV off on average (42% of their size), mostly too low. That failed our check, as it did no better between like cases than predicting no change. Against 8 measured barriers for electrons, in stacks with oxidised interfaces, HSE06 was 0.80 eV off on average (25% of their size), mostly too low. That failed our check, as it did no better between like cases than predicting no change. A defect's shift of the barrier had the measured sign in 9 of 9 cases in HSE06, as a median over sites, though 7 of those medians were under 0.1 eV. No formation energy or size of a shift was checked. Where this model's barriers differ from a real gate's, a defect inside the oxide can take another charge there, and its energy differs by about its charge times that. In r²SCAN, doubling the cell's area (at one k-point) lowered the formation energies of charged defects inside the oxide by 0.07 to 0.21 eV in HfO₂ (four cases, averaging 3.5% of their mean size) and by 0.4 to 0.5 eV in SiO₂ (three, 23%). It moved two in amorphous Al₂O₃ by −0.1 and +0.7 eV, the second of which had rebuilt the small cell's glass, and two at an interface by up to 0.06 eV. A harder search, from other random starts, agreed within 0.02 eV in 22 of 23 sampled cases, and lowered one O vacancy in a glass by 1.4 eV (23%). Both used only PET-MAD. Further starts from another learned potential lowered 5 of 50 cases by over 0.1 eV, by a median of 0.4 eV (19%) and up to 4.8, and the method says whether this case had those. No search annealed, so a lower form can still be missed, above all in a glass.", "notes": ["In r²SCAN O248 has left its site, 3.5 Å from the electrode's outer plane at interface 1, in the amorphous SiO₂, for a place 2.2 Å away and 2.0 Å from the electrode's outer plane at interface 1. So the values are of the defect together with that rearrangement.", "The barrier's shift is this form's, and not the defect's in general. In r²SCAN another form, in which no atom has left its site, is 0.96 eV higher, and at this cell's density shifts it by −0.26 eV instead of −0.05."], "conventions": "A formation energy exchanges atoms with bcc Ta and Si. A solid element has its r²SCAN structure and no spin, and a hybrid's energy for a metal is a doubtful zero. Edges and peaks count from the Fermi level, and the near atoms' places from the defect, with z rising through the oxide from interface 1 to 2. The barrier runs from the Fermi level to the oxide's conduction edge. The bands' shift fades towards a far electrode because the two are shorted. The barrier's shift follows that of the bands back to the nearer interface, and a positive one raises the electrode's effective work function. A peak is one in the density of Kohn–Sham states on the oxide's atoms near the defect, between −5 and +2.8 eV, and isn't a charge transition level. An orbital of both spins that lay wholly on those atoms would count as two states.", "the_site_in_the_clean_stack_in_r²SCAN": [{"atom": "Si238", "bonds_angstrom": ["O 1.62", "O 1.62", "O 1.62", "O 1.63"], "bader_charge": 3.35}], "electron_barrier_of_the_clean_interface_eV": {"HSE06": 3.34, "LAK": 2.73, "r²SCAN": 3.01, "PBEsol": 2.63}, "agreement_of_the_functionals": {"formation_energy": "the same sign in all, with a spread of 0.14 eV, or 64% of its mean size", "shift_of_the_barrier": "the same sign in all, with a spread of 0.02 eV"}, "relaxed_structure": {"r²SCAN": {"bonds_angstrom": {"Ta282": {"O273": 1.86, "O199": 1.86, "O259": 1.88, "O159": 2.14, "N115": 2.18, "O276": 2.22}}, "new_bonds_between_host_atoms_angstrom": {"Ta128–O248": 1.95}, "largest_move_of_a_host_atom_angstrom": {"within 5 Å": 2.2, "beyond": 1.46}, "near_atoms_angstrom": {"Ta282": [0.0, 0.0, 0.0], "O273": [-0.56, 1.75, -0.28], "O199": [1.81, 0.29, -0.34], "O259": [-0.12, -0.12, 1.88], "O159": [0.47, -2.07, -0.27], "N115": [-0.15, -0.19, -2.16], "O276": [-2.08, -0.77, -0.19], "Ta130": [-0.62, 2.14, -2.22], "Ta119": [2.15, 0.21, -2.3], "Si245": [1.57, -2.88, 0.68], "Ta109": [-2.35, -0.6, -2.35], "Ta126": [0.22, -2.46, -2.34], "O173": [2.45, -1.78, 1.54], "Si188": [-0.38, 0.01, 3.44], "Si267": [-3.02, -1.56, 0.85], "N127": [1.52, 2.42, -2.33], "O256": [-2.18, -2.16, 2.09]}}}, "other_minima_without_the_electronic_search": {"r²SCAN": [{"eV_higher": 0.96, "bonded_to": "four O"}]}, "electrons": {"HSE06": {"oxide_edges_nearest_the_defect_in_the_clean_stack_eV": {"valence": -4.13, "conduction": 3.34}, "those_edges_as_the_layer_of_defects_shifts_them_eV": {"valence": -4.18, "conduction": 3.29}, "peaks_that_it_adds_in_that_gap": [{"eV": 2.31, "state": "empty", "states_on_the_near_atoms": 2.9, "mostly_on": ["Ta282", "O259"]}], "bader_electrons_gained_by_the_electrode": 0.55, "bader_charges": {"Ta282": 3.03, "O273": -1.16, "O199": -1.17, "O259": -1.46, "O159": -1.52, "N115": -1.86, "O276": -1.55}, "their_changes_from_the_clean_stack": {"O273": 0.27, "O199": 0.28, "O259": 0.21, "O159": -0.09, "N115": -0.06, "O276": -0.1}, "spin_on_the_near_atoms_muB": 0.0, "shift_of_the_oxide's_bands_eV_by_distance_from_that_interface": {"4 Å": -0.06, "7 Å": -0.07, "10 Å": -0.06, "13 Å": -0.09, "16 Å": -0.06}}, "LAK": {"oxide_edges_nearest_the_defect_in_the_clean_stack_eV": {"valence": -3.49, "conduction": 2.72}, "those_edges_as_the_layer_of_defects_shifts_them_eV": {"valence": -3.53, "conduction": 2.69}, "peaks_that_it_adds_in_that_gap": [{"eV": 1.91, "state": "empty", "states_on_the_near_atoms": 3.0, "mostly_on": ["Ta282", "O259"]}], "bader_electrons_gained_by_the_electrode": 0.55, "bader_charges": {"Ta282": 3.05, "O273": -1.17, "O199": -1.18, "O259": -1.47, "O159": -1.54, "N115": -1.91, "O276": -1.57}, "their_changes_from_the_clean_stack": {"O273": 0.28, "O199": 0.29, "O259": 0.21, "O159": -0.09, "N115": -0.05, "O276": -0.1}, "spin_on_the_near_atoms_muB": 0.0, "shift_of_the_oxide's_bands_eV_by_distance_from_that_interface": {"4 Å": -0.05, "7 Å": -0.06, "10 Å": -0.05, "13 Å": -0.08, "16 Å": -0.05}}, "r²SCAN": {"oxide_edges_nearest_the_defect_in_the_clean_stack_eV": {"valence": -3.36, "conduction": 3.01}, "those_edges_as_the_layer_of_defects_shifts_them_eV": {"valence": -3.38, "conduction": 2.98}, "peaks_that_it_adds_in_that_gap": [{"eV": 1.89, "state": "empty", "states_on_the_near_atoms": 3.0, "mostly_on": ["Ta282", "O259"]}], "bader_electrons_gained_by_the_electrode": 0.53, "bader_charges": {"Ta282": 2.97, "O273": -1.14, "O199": -1.14, "O259": -1.45, "O159": -1.51, "N115": -1.84, "O276": -1.55}, "their_changes_from_the_clean_stack": {"O273": 0.28, "O199": 0.3, "O259": 0.22, "O159": -0.09, "N115": -0.06, "O276": -0.11}, "spin_on_the_near_atoms_muB": 0.0, "shift_of_the_oxide's_bands_eV_by_distance_from_that_interface": {"4 Å": -0.04, "7 Å": -0.05, "10 Å": -0.04, "13 Å": -0.07, "16 Å": -0.05}}, "PBEsol": {"oxide_edges_nearest_the_defect_in_the_clean_stack_eV": {"valence": -3.0, "conduction": 2.63}, "those_edges_as_the_layer_of_defects_shifts_them_eV": {"valence": -3.02, "conduction": 2.61}, "peaks_that_it_adds_in_that_gap": [{"eV": 1.73, "state": "empty", "states_on_the_near_atoms": 3.0, "mostly_on": ["Ta282", "O259"]}], "bader_electrons_gained_by_the_electrode": 0.49, "bader_charges": {"Ta282": 2.83, "O273": -1.08, "O199": -1.09, "O259": -1.4, "O159": -1.46, "N115": -1.74, "O276": -1.5}, "their_changes_from_the_clean_stack": {"O273": 0.29, "O199": 0.3, "O259": 0.23, "O159": -0.09, "N115": -0.06, "O276": -0.11}, "spin_on_the_near_atoms_muB": 0.0, "shift_of_the_oxide's_bands_eV_by_distance_from_that_interface": {"4 Å": -0.02, "7 Å": -0.04, "10 Å": -0.04, "13 Å": -0.07, "16 Å": -0.05}}}, "run_times": ["search of the defect's forms with the learned potential PET-MAD (281 atoms): 318 s on 16 vCPUs (AMD EPYC).", "relaxation with r²SCAN, 5 runs (281 atoms): 135 to 1,638 s each on 16 vCPUs (AMD EPYC, AMD EPYC 9755, Intel Xeon).", "single point with r²SCAN, 4 runs (281 atoms): 427 to 1,116 s each on 32 vCPUs (AMD EPYC, AMD EPYC 9755, Intel Xeon).", "relaxations with a learned potential, and not DFT (281 atoms): 15 s on one shared H100.", "relaxation with r²SCAN (281 atoms): 33 s on one H100.", "single point with HSE06 (281 atoms): 192 s on one H200.", "single point with HSE06 (281 atoms): 234 s on one H100.", "single point with LAK, 2 runs (281 atoms): 858 to 1,611 s each on 32 vCPUs (AMD EPYC, AMD EPYC 9755).", "single point with PBEsol, 2 runs (281 atoms): 390 to 875 s each on 32 vCPUs (AMD EPYC)."]}